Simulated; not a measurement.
{"material": "amorphous Hf₅₇Al₃₇Zr₆ oxide", "family": "amorphous high-κ oxides", "design": {"base": "Hf", "second": "Al", "second_percent": 37, "third": "Zr", "third_percent": 6, "fourth": null, "fourth_percent": 0, "nitrogen": 0}, "nominal_atomic_percent": {"Al": 13.14, "Hf": 20.25, "O": 64.48, "Zr": 2.13}, "method": "The learned potential PET-MAD-S 1.6 cooled 6 melts of about 101 atoms (starting temperature 3700 to 4500 K) at 82 to 99 K/ps, with its pressure corrected to DFT's, to 45% of their starting temperature, and then to 300 K in a few ps. r²SCAN+rVV10 then relaxed each glass's atoms and volume at 0 K. Springs kept the hot anions from pairing. So fast a quench leaves more disorder than a real glass has, and the composition may really crystallise or unmix. VASP then calculated the cells in r²SCAN+rVV10 at one k-point, without spin. A cell counts as relaxed if no force is over 0.15 eV/Å. A learned potential proposes how the ions follow a strain or a field, and directions in which it slides are pinned. That can leave one cell's modulus a fifth too high. The moduli are Voigt's averages, an upper bound. Neighbours are counted within 1.32 times the cation's usual distance to its three nearest anions, and their means are over the cations. The mean bond length averages each kind of bond's median. The formation energy is from the elements' crystals and molecules, whose runs had their own cutoff and k-meshes, with no correction. The electrons' responses are plain r²SCAN's. The spectrum is of independent electrons on a finer mesh, with the empty bands raised by HSE06's shift. Tauc's line is fitted where α is 30,000 to 200,000 per cm, and no gap is given where it ends well below the cells' lowest transitions. The index is at 633 nm, from ε∞ in a finite field, with that spectrum's dispersion.", "check_against_measurements": {"summary": "Against measurements on dense films and bulk glasses of oxides and oxynitrides, this method's mean error, and its root-mean-square error in a change, were: density 1% low and 5% (45 cases); Young's modulus 18% low and 21% (29 cases); index 1% high and 3% (34 cases); dielectric constant κ 3% low and 37% (76 cases); Tauc gap 13% low and 23% (31 cases, and 1 with no value). Over amorphous materials of all sorts, they were 1% high and 2% for 50 bond lengths, and 1% high and 13% for 53 coordination numbers. No formation energy or thermal conductivity was compared.", "properties": {"density": {"bar": "met", "least_change_taken_as_resolved": "12%"}, "Young's modulus": {"bar": "missed, with an error in a change of 21% (23% among films), against a bar of 11% and 64% for predicting no change", "least_change_taken_as_resolved": "26%"}, "refractive index": {"bar": "missed, with an error in a change of 4.1% among films, against a bar of 3.5% and 19% for predicting no change", "least_change_taken_as_resolved": "7%"}, "dielectric constant κ": {"bar": "missed, with an error in a change of 37% (45% among films), against a bar of 15% and 90% for predicting no change", "least_change_taken_as_resolved": "57%"}, "Tauc gap": {"bar": "missed, with an error in a change of 23%, against a bar of 9% and 39% for predicting no change", "least_change_taken_as_resolved": "26%"}, "mean bond length": {"bar": "missed, with an error in a change of 2.7% among films, against a bar of 2% and 22% for predicting no change", "least_change_taken_as_resolved": "4%"}, "mean coordination number": {"bar": "missed, with an error in a change of 13% (15% among films), against a bar of 10% and 69% for predicting no change", "least_change_taken_as_resolved": "17%"}}}, "density_g_per_cm3": {"mean": 7.33, "standard_error": 0.081, "cells": 6}, "youngs_modulus_gpa": {"mean": 149.628, "standard_error": 7.64, "cells": 6}, "refractive_index": {"mean": 1.98, "standard_error": 0.012, "cells": 4}, "static_dielectric_constant": {"mean": 18.096, "standard_error": 1.803, "cells": 4}, "tauc_gap_ev": {"mean": 5.545, "standard_error": 0.076, "cells": 4}, "mean_coordination": {"mean": 5.772, "standard_error": 0.043, "cells": 6}, "mean_bond_length_angstrom": {"mean": 2.019, "standard_error": 0.003, "cells": 6}, "formation_energy_ev_per_atom": {"mean": -3.542, "standard_error": 0.007, "cells": 6}, "reuss_lower_bound_on_youngs_modulus_gpa": 127.409, "neighbours": {"Al": {"O": {"number": 4.6, "median_distance_angstrom": 1.809}}, "Hf": {"O": {"number": 6.459, "median_distance_angstrom": 2.106}}, "O": {"Al": {"number": 0.944, "median_distance_angstrom": 1.809}, "Hf": {"number": 2.021, "median_distance_angstrom": 2.106}, "Zr": {"number": 0.218, "median_distance_angstrom": 2.127}}, "Zr": {"O": {"number": 6.538, "median_distance_angstrom": 2.127}}}, "spectrum": {"note": "Near and below the gap it includes the defect states that so fast a quench leaves.", "photon_energy_ev": [4.5, 5.0, 5.5, 6.0, 6.5, 7.0, 7.5, 8.0, 8.5], "epsilon_2": [0.0, 0.0, 0.043, 0.25, 0.881, 1.882, 3.107, 3.946, 4.405]}, "notes_on_the_results": {"remarks": ["HSE06's highest filled and lowest empty levels at Γ, which may be a defect's, lie 5.21, 5.46, 5.45, 5.20 eV apart in the cells. It puts the six levels on each side of the gap 1.15 eV further apart, on average, than r²SCAN does.", "Tauc's line is fitted to the cells' mean r²SCAN spectrum of independent electrons, raised by that much, where α is 30,000 to 200,000 cm⁻¹. α first reaches 10,000 cm⁻¹ at 5.70 eV and 100,000 cm⁻¹ at 6.45 eV.", "The cells' own indices are 2.003, 1.994, 1.978, 1.947, and those cells' mean density is 7.369 g/cm³."]}, "run_times": ["melt and quench on the learned potential PET-MAD-S 1.6 (with VASP's single points, to correct its pressure), 6 runs (96 to 104 atoms): 3,709 to 7,655 s each on 4 vCPUs (AMD EPYC, Intel Xeon).", "r²SCAN+rVV10 relaxation in VASP, 6 runs (96 to 104 atoms): 221 to 781 s each on 16 vCPUs (AMD EPYC, Intel Xeon).", "r²SCAN response to a field in VASP, 4 runs (96 to 104 atoms): 679 to 1,730 s each on 16 vCPUs (AMD EPYC, Intel Xeon).", "r²SCAN+rVV10 force constants in VASP, 4 runs (96 to 104 atoms): 613 to 805 s each on 16 vCPUs (AMD EPYC, Intel Xeon).", "r²SCAN+rVV10 elastic constants in VASP, 6 runs (96 to 104 atoms): 943 to 1,498 s each on 16 vCPUs (AMD EPYC).", "HSE06 levels in VASP, 4 runs (96 to 104 atoms): 176 to 244 s each on 16 vCPUs (AMD EPYC).", "r²SCAN optical spectrum in VASP, 4 runs (96 to 104 atoms): 468 to 826 s each on 16 vCPUs (AMD EPYC, Intel Xeon)."]}